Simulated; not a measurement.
{"compound": "Al2(OSiMe3)2Cl4", "formula": "C6H18Al2Cl4O2Si2", "g_per_mol": 374.1, "ligands_with_charges_guessed_from_their_bond_lengths": {"OSiMe3": "C[Si](C)(C)[O-], bound by 1 O to 2 metal atoms", "Cl": "[Cl-], bound by 1 Cl"}, "crystal": "The start is a measured structure (at 176 K, Kouvetakis et al., 2000, doi:10.1107/S0108270100017261; COD 2011646). As it's used here, it's in P2_1/c and is made of molecules, with 2 C6H18Al2Cl4O2Si2 in a primitive cell.", "method": "Plane-wave PAW DFT in VASP 6.6.1, at 520 eV, without spin–orbit coupling. rev-vdW-DF2 relaxed the crystal, with its cell and in its starting symmetry unless a mode at Γ proved clearly unstable, and the free molecule. r²SCAN-D4, r²SCAN+rVV10 and, in all but the dearest crystals, PBE0-D4 are single points on those structures. The compound is taken to stay this crystal and to evaporate whole: melting, other crystal forms, the loss of a ligand and decomposition weren't calculated, so a value doesn't show that it can be sublimed. Each molecule is in a cube that keeps it over 9 Å from its images, with a dipole correction. The crystal's k-mesh is 3×2×1 for its energies, in a primitive cell of 6.8×9.2×14.5 Å. PBE0's exact exchange is cut off at 7 Å in both phases. No other size of molecule was tried in the vapour. Every method shares rev-vdW-DF2's harmonic vibrations. The crystal has no thermal expansion or disorder, which overstates the entropy of sublimation and the pressure. The gas is ideal, with one conformer and any mirror image. Above its melting point the real pressure is the liquid's, which is lower. The vibrations come from finite differences, of 0.007 Å in the gas and 0.015 Å in the crystal, in a cell of 136 atoms at one k-point, with Phonopy and no dipole–dipole correction. Imaginary modes count as real, and none as under 8 cm⁻¹. By our own approximation, each group that can turn has a weak further spring, so that its entropy tends to a free rotor's and doesn't grow without limit.", "known_errors": ["In a check against measurements, rev-vdW-DF2 met our marks for enthalpies and temperatures, but missed our mark for changes between like compounds. They're mostly halides, carbonyls, cyclopentadienyls and β-diketonates, with no amide or alkoxide. Some vibrations, single points and gases' shapes were redone after its first scores.", "On 69 measured crystals the enthalpy's mean error was 13% in rev-vdW-DF2, 13% in r²SCAN-D4, 19% in r²SCAN+rVV10 and 11% in PBE0-D4, with biases of +8%, +3%, +17% and +3%. Part of that is the measurements', as two of one compound differ by 13% on average, in the 39 that have several. In rev-vdW-DF2 the change between 92 like pairs was off by 14 kJ/mol (81% of its mean size), with the right sign in 40 of the 53 changes of 10 kJ/mol or more.", "On 29, the kelvins at which a measured pressure is reached were off by 8%, 12%, 8% and 12%, in that order of methods, and the pressures by a mean 1.0, 1.6, 1.0 and 1.7 powers of ten. For the 16 metal-organics, hypothetical packings included, log10 of the calculated pressure over the measured one averaged +1.2, +1.9, +0.1 and +2.4, and 9 M(acac)3's entropies of sublimation were 12 to 20% too high, which r²SCAN+rVV10's high enthalpies offset.", "Hypothetical packings were off by 24% in 25 enthalpies and 15% in 6 temperatures, in rev-vdW-DF2. The worst temperature, ZrBr4's, was off by -44%.", "A second DFT program, our DFT code, repeated 44 early crystals' static energies on the same structures. It differed by a mean 1.5% in r²SCAN+rVV10, but was always lower in rev-vdW-DF2: by 4 to 7% for compounds with carbon, and by up to 18% for halides.", "In small crystals, 680 eV (six tested) or finer grids (five) moved the static energies by 0.6% at most. Another 3 Å on the least vacuum and the mesh's least repeat (eleven) moved them by up to 0.3%, or 2% in SbI3. A larger cell for the vibrations moved six crystals' entropies by up to 1.6%, and their lowest optical modes by up to 7%, but in 39 whose first cell had forces of over 0.04 eV/Å it moved the entropy by up to 6%, and in 17 of those a low mode by 10 to 58%. ", "For a random 30 early molecules of over 35 atoms, a longer search of the gas's shapes, from another seed, gained at most 0.6 kJ/mol (0.3% of the static energy). "], "spin": {"net_unpaired_electrons": "0", "about": "No other spin of the crystal's own molecule was calculated. The monomer's spin was chosen separately."}, "sublimation": [{"change": "Al2(OSiMe3)2Cl4, crystal → Al2(OSiMe3)2Cl4, gas", "static_energy_kJ_per_mol": {"rev-vdW-DF2": 113.4, "r²SCAN-D4": 98.0, "r²SCAN+rVV10": 108.6, "PBE0-D4": 106.3, "range": "15.4 kJ/mol, 14% of their mean size"}, "enthalpy_at_298_K_kJ_per_mol": {"rev-vdW-DF2": 108.8, "r²SCAN-D4": 93.5, "r²SCAN+rVV10": 104.1, "PBE0-D4": 101.8, "range": "15.3 kJ/mol, 15% of their mean size"}, "entropy_at_298_K_and_1_bar_J_per_mol_K": 234, "zero_point_change_kJ_per_mol": -3.3}, {"change": "1/2 Al2(OSiMe3)2Cl4, crystal → AlC3Cl2H9OSi (the monomer), gas", "static_energy_kJ_per_mol": {"rev-vdW-DF2": 196.5, "r²SCAN-D4": 198.7, "r²SCAN+rVV10": 206.1, "PBE0-D4": 202.8, "range": "9.6 kJ/mol, 5% of their mean size"}, "enthalpy_at_298_K_kJ_per_mol": {"rev-vdW-DF2": 190.4, "r²SCAN-D4": 192.5, "r²SCAN+rVV10": 200.0, "PBE0-D4": 196.6, "range": "9.6 kJ/mol, 5% of their mean size"}, "entropy_at_298_K_and_1_bar_J_per_mol_K": 236, "zero_point_change_kJ_per_mol": -5.4}], "vapour_pressure_over_the_crystal": {"°C": [25, 50, 100, 150], "log10_Pa": {"r²SCAN-D4": [0.9, 2.1, 4.1, 5.7], "r²SCAN+rVV10": [-1.0, 0.4, 2.7, 4.4], "PBE0-D4": [-0.6, 0.8, 3.0, 4.6]}, "K_at_which_it_is_133_Pa_(1_Torr)": {"rev-vdW-DF2": 376, "r²SCAN-D4": 323, "r²SCAN+rVV10": 360, "PBE0-D4": 352, "range": "53 K, 15% of their mean size"}, "share_of_the_molecules_there": {"Al2(OSiMe3)2Cl4": {"rev-vdW-DF2": 1.0, "r²SCAN-D4": 1.0, "r²SCAN+rVV10": 1.0, "PBE0-D4": 1.0}, "AlC3Cl2H9OSi (the monomer)": {"rev-vdW-DF2": 5.8e-12, "r²SCAN-D4": 1.2e-16, "r²SCAN+rVV10": 1.4e-14, "PBE0-D4": 9.8e-15}}}, "parts_of_the_first_static_energy_kJ_per_mol": {"parting_the_rigid_molecules_in_rev-vdW-DF2": 115.9, "their_relaxing_in_the_gas_in_rev-vdW-DF2": -2.6, "the_D4_term_of_r²SCAN-D4": 63.4, "the_D4_term_of_PBE0-D4": 109.3}, "in_rev-vdW-DF2": {"mean_bonds_Å": {"measured": {"Al–Cl": 2.084, "Al–O": 1.806, "Al to Al (bridged, and perhaps no bond)": 2.675}, "relaxed_crystal": {"Al–Cl": 2.116, "Al–O": 1.821, "Al to Al (bridged, and perhaps no bond)": 2.687}, "gas": {"Al–Cl": 2.109, "Al–O": 1.829, "Al to Al (bridged, and perhaps no bond)": 2.704}}, "crystal": {"density_g_per_cm3": 1.4, "short_contacts_between_molecules_Å": {"Cl···H": 2.8, "Cl···C": 3.66, "H···H": 2.54}, "lowest_optical_modes_at_Γ_cm-1": "26 28 34 35 45 46 47 54 57 59 60 65", "space_group": "P2_1/c", "hall_symbol": "-P 2ybc", "cell_Å_and_degrees": [6.768, 9.249, 14.679, 90.0, 105.059, 90.0], "fractional_sites": "Cl 0.7885 0.4901 0.8719; Cl 0.3417 0.2706 0.8489; Si 0.3004 0.7424 0.8792; Al 0.5346 0.4348 0.9239; O 0.4036 0.5960 0.9495; C 0.1855 0.6589 0.7617; C 0.1141 0.8269 0.9372; C 0.5174 0.8672 0.8805; H 0.0766 0.5729 0.7673; H 0.1034 0.7402 0.7111; H 0.3055 0.6121 0.7322; H 0.9944 0.7506 0.9446; H 0.1924 0.8684 0.0079; H 0.0389 0.9200 0.8951; H 0.6265 0.8190 0.8452; H 0.4591 0.9685 0.8437; H 0.5998 0.8942 0.9537"}, "gas": {"Al2(OSiMe3)2Cl4": {"search": "The learned potential OrbMol-v2 relaxed 16 shaken starts, with any groups turned, and no other isomer tried. DFT relaxed the shape that it has in the crystal's start, and the potential's lowest. They ended within 0.3 kJ/mol.", "ligand_atoms_at_bonding_distance": "Al has 2 Cl and 2 O (×2)", "dipole_D": 0.0, "symmetry_within_0.3_Å": {"symmetry_number": 2}, "lowest_modes_cm-1": "19 22 26 50 53 57 66 71 104 112 128 133", "structure_Å": "Cl -1.327 2.369 1.383; Cl 1.230 0.281 2.773; Cl 1.327 -2.369 -1.383; Cl -1.230 -0.281 -2.773; Si 1.807 1.985 -1.223; Si -1.807 -1.985 1.223; Al -0.027 0.727 1.140; Al 0.027 -0.727 -1.140; O 0.825 0.779 -0.477; O -0.825 -0.779 0.477; C 2.802 2.747 0.158; C 2.863 1.076 -2.463; C 0.655 3.207 -2.029; C -2.802 -2.747 -0.158; C -2.863 -1.076 2.463; C -0.655 -3.207 2.029; H 3.414 1.995 0.680; H 3.480 3.518 -0.243; H 2.155 3.236 0.904; H 3.476 0.299 -1.982; H 2.251 0.593 -3.242; H 3.543 1.780 -2.970; H -0.009 3.672 -1.284; H 1.224 4.009 -2.527; H 0.026 2.715 -2.786; H -3.414 -1.995 -0.680; H -3.480 -3.518 0.243; H -2.155 -3.236 -0.904; H -3.476 -0.299 1.982; H -2.251 -0.593 3.242; H -3.543 -1.780 2.970; H 0.009 -3.672 1.284; H -1.224 -4.009 2.527; H -0.026 -2.715 2.786"}, "AlC3Cl2H9OSi (the monomer)": {"search": "The learned potential OrbMol-v2 relaxed 32 shaken starts, with its groups turned and its ligands swung about the metal. DFT relaxed the shape that it has in the crystal's start, and the potential's lowest. They ended within 0.3 kJ/mol.", "net_unpaired_electrons": 0, "ligand_atoms_at_bonding_distance": "Al has 2 Cl and 1 O", "dipole_D": 1.96, "symmetry_within_0.3_Å": {"symmetry_number": 1}, "lowest_modes_cm-1": "3i 21 35 124 139 147 160 164 181 194 214 216", "structure_Å": "Cl 1.512 -1.177 1.815; Cl -0.096 -2.905 -0.889; Si -0.651 1.954 -0.402; Al 0.297 -1.122 0.115; O -0.347 0.318 -0.432; C 0.977 2.859 -0.612; C -1.815 2.338 -1.816; C -1.434 2.379 1.246; H 1.461 2.592 -1.564; H 0.827 3.951 -0.608; H 1.675 2.615 0.205; H -1.368 2.061 -2.783; H -2.761 1.783 -1.711; H -2.057 3.413 -1.851; H -0.760 2.131 2.082; H -1.666 3.454 1.311; H -2.376 1.826 1.394"}}}, "run_times": ["r²SCAN single point on a molecule, to choose its spin, in VASP, 2 runs (17 to 34 atoms): 43 to 58 s each on 16 vCPUs (AMD EPYC, Intel Xeon).", "rev-vdW-DF2 relaxation of a crystal and its cell in VASP (68 atoms): 375 s on 16 vCPUs (AMD EPYC).", "rev-vdW-DF2 force constants of a crystal by finite differences in VASP (136 atoms): 5,463 s on 16 vCPUs (AMD EPYC).", "phonons and free energies from the force constants, in Phonopy (68 atoms): 3 s on 4 vCPUs (Intel Xeon).", "single points on a crystal, up to r²SCAN+rVV10, in VASP (68 atoms): 217 s on 16 vCPUs (AMD EPYC).", "single points on a crystal, up to PBE0, in VASP (68 atoms): 701 s on 16 vCPUs (Intel Xeon).", "rev-vdW-DF2 single point on a molecule in its crystal's shape, in VASP (34 atoms): 162 s on 16 vCPUs (Intel Xeon).", "a search of a molecule's shapes, with the learned potential OrbMol-v2, 2 runs (17 to 34 atoms): 35 to 37 s each on 8 vCPUs (AMD EPYC).", "rev-vdW-DF2 relaxation of a molecule in VASP, 4 runs (17 to 34 atoms): 252 to 424 s each on 16 vCPUs (AMD EPYC).", "rev-vdW-DF2 force constants of a molecule by finite differences in VASP, 4 runs (17 to 34 atoms): 1,355 to 2,143 s each on 16 vCPUs (AMD EPYC).", "single points on a molecule, up to r²SCAN+rVV10, in VASP, 2 runs (17 to 34 atoms): 240 to 373 s each on 16 vCPUs (AMD EPYC).", "single points on a molecule, up to PBE0, in VASP, 2 runs (17 to 34 atoms): 74 to 246 s each on 16 vCPUs (AMD EPYC)."]}